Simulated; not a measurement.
{"fragment": "Cu(acac)", "formula": "CuC5H7O2", "abbreviations": {"acac": "acetylacetonate, C5H7O2"}, "face": "Cu(111)", "about": "Part of a network of reactions for the thermal atomic layer deposition of Cu on itself. The slab was cut from the crystal at rev-vdW-DF2's lattice (a = 3.608 Å), and is 6.2 Å thick, with its lowest 50% of atoms held. In rev-vdW-DF2's tests of this slab with Cl, CO and an adatom, a finer k-mesh than the energies' moved an energy of adsorption by up to 0.02 eV (1.4%), a wider cell (where the site was the same) by 0.03 eV (2.2%), and more held layers by 0.04 eV (3.0%), where the percentages are of those energies' mean size.", "method": "Plane-wave PAW DFT. rev-vdW-DF2 made the structures and vibrations, from starts that learned potentials proposed, and r²SCAN+rVV10, optB88-vdW and RPBE are single points on those structures. optB88-vdW is close kin to rev-vdW-DF2, so their agreement shows little, and RPBE has no dispersion, so it binds large fragments too weakly. A star marks what is adsorbed. Each fragment is alone in its cell on a clean face, where a film that grows is crowded and rough. Energies are electronic, with no zero-point energy unless they say so. The slab is Cu64, with its lowest 32 atoms held, in a cell of 0.90 nm² by 27.5 Å, with a dipole correction. Its k-mesh is 2×2 shifted for structures and 4×4 shifted for energies, which are extrapolated from a Gaussian smearing of 0.2 eV. Each energy had a search for lower electronic states. rev-vdW-DF2's also tested for a magnet, and the other methods have spin only where it found one. Free molecules and solids were relaxed in rev-vdW-DF2 too, in cells and meshes of their own, and each method has one cutoff for them and the slab. Atoms count as bonded within 1.22 times the sum of their covalent radii plus 0.1 Å, and hollows of different stacking aren't told apart. Wavenumbers are with the slab held still, so by the reduced mass the stretch of a bond to one of its atoms is too low, by up to about half where that atom is much the lighter.", "search": "The learned potential PET-MAD relaxed 112 starts, which were made by docking it at random sites. It then tried 96 changes to the lowest. Another learned potential relaxed 144 more starts. DFT relaxed 5 of the proposed structures.", "known_errors": ["Against 9 binding energies of H, O and small molecules on Ru, Rh and Ir, derived from measurements, the mean absolute error was 0.33 eV (29% of the mean size) in rev-vdW-DF2, 0.49 (43%) in r²SCAN+rVV10, 0.33 (29%) in optB88-vdW and 0.29 (25%) in RPBE. In rev-vdW-DF2, all of them were too strong. RPBE's error is mostly that of NH₃ and two alkanes, which it binds too weakly or not at all. In rev-vdW-DF2, 7 differences between them of over 0.2 eV (0.61 on average) were 25% off, and 100% had the right sign. So rev-vdW-DF2 missed our pass mark (0.2 eV and 25%, with differences under 50% off and 85% right in sign). Trends between faces are barely tested. No measured case had a halogen, a precursor or a large ligand, or was on Mo or a compound.", "In all 26 whole reactions that were checked against tabulated enthalpies (of metal halides, carbonyls and RuO₄), all four methods put the way from the gaseous precursor to the film too far uphill, by a mean 1.6 to 1.9 eV a molecule (47% to 57% of the mean size). Their spread doesn't show this error, and how it's shared among the steps is unknown.", "A random 75 early fragments were searched again, about three times as hard and from another seed. In rev-vdW-DF2 that found a state over 0.1 eV lower (3% of a mean formation energy) in 6 of them, by at most 0.8 eV. The larger ones among them had had about 50 to 65 starts on PET-MAD, where later ones have 112."], "formation_energy_eV": {"reaction": "Cu(solid) + 5 CH4(g) + 2 H2O(g) → Cu(acac)* + 8.5 H2(g)", "rev-vdW-DF2": 5.26, "r²SCAN+rVV10": 5.73, "optB88-vdW": 4.98, "RPBE": 6.77, "range": "1.79 eV, 31% of their mean size (0.75 eV without RPBE)", "signs": "agree"}, "in_rev-vdW-DF2": {"bonded": "Cu to 3 Cu; O to 1 Cu", "bonds_to_the_slab_Å": {"Cu1–Cu(s)": [2.4, 2.4, 2.48], "O15–Cu(s)": [2.1]}, "own_bonds_Å": {"C2–C6": 1.51, "Cu1–O7": 1.92, "C6–O7": 1.28, "C6–C8": 1.42, "C8–C10": 1.4, "C10–C11": 1.5, "Cu1–O15": 2.1, "C10–O15": 1.29}, "bader_charge_e": -0.2, "bader_charges_e": {"Cu1": 0.45, "C2": 0.01, "C6": 0.79, "O7": -1.13, "C8": -0.06, "C10": 0.72, "C11": 0.01, "O15": -1.14}, "work_function_eV": {"clean": 5.02, "with_it": 4.17}, "d_band_centre_of_the_bonded_atoms_when_clean_eV": -2.44, "largest_move_of_a_slab_atom_Å": 0.16, "wavenumbers_cm-1": "3 35 43 77 80 83 116 127 134 147 172 185 243 277 407 427 538 551 640 653 776 917 926 999 1002 1008 1014 1190 1241 1337 1343 1368 1409 1420 1422 1430 1502 1538 2907 2955 2960 3013 3041 3049 3106", "poses_and_their_eV_above_it_on_the_structures_mesh": [["Cu to 3 Cu; O to 1 Cu", 0.0], ["Cu to 3 Cu; C to 1 Cu", 0.12], ["Cu to 3 Cu; O to 2 Cu", 0.18], ["Cu to 3 Cu; O to 1 Cu", 0.23]], "structure_Å": "Cu1 0.00 0.00 1.86; C2 -0.45 -0.09 6.04; H3 -0.54 0.68 6.82; H4 -1.35 -0.73 6.07; H5 0.41 -0.73 6.27; C6 -0.30 0.48 4.66; O7 -0.18 -0.39 3.73; C8 -0.31 1.89 4.51; H9 -0.43 2.47 5.42; C10 -0.18 2.63 3.32; C11 -0.23 4.13 3.36; H12 -1.08 4.48 2.74; H13 0.68 4.54 2.90; H14 -0.34 4.52 4.38; O15 -0.02 2.08 2.16; Cu(s) 0.00 -1.70 0.06; Cu(s) -1.33 0.48 -0.08; Cu(s) 1.32 0.48 -0.08; Cu(s) 0.00 2.71 0.16"}, "run_times": ["a search for a fragment's poses with the learned potential PET-MAD (79 atoms): 973 s on 16 vCPUs (AMD EPYC).", "relaxations with a learned potential, and not DFT (79 atoms): 30 s on one shared H100.", "rev-vdW-DF2 relaxation of a slab, 6 runs (64 to 79 atoms): 33 to 368 s each on 16 vCPUs (AMD EPYC).", "rev-vdW-DF2 single point on a slab, with a search for lower electronic states, 3 runs (64 to 79 atoms): 21 to 641 s each on 16 vCPUs (AMD EPYC).", "r²SCAN+rVV10 single point on a slab, with a search for lower electronic states, 2 runs (64 to 79 atoms): 211 to 349 s each on 16 vCPUs (AMD EPYC, Intel Xeon).", "optB88-vdW single point on a slab, with a search for lower electronic states, 2 runs (64 to 79 atoms): 155 to 173 s each on 16 vCPUs (Intel Xeon).", "RPBE single point on a slab, with a search for lower electronic states, 2 runs (64 to 79 atoms): 72 to 87 s each on 16 vCPUs (Intel Xeon).", "rev-vdW-DF2 force constants of an adsorbate by finite differences in the DFT code, 3 runs (79 atoms): 580 to 1,225 s each on 16 vCPUs (AMD EPYC, Intel Xeon)."]}